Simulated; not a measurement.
{"formula": "LaFe2GeP", "space_group": "I4mm", "property": "electric field gradients and quadrupole couplings", "method": {"name": "r²SCAN", "program": "dft", "known_error": "In our tests on 74 crystals, none a known magnet or with a U, 83 quadrupole couplings lay typically 10% from the measured ones, but small ones can be far off, and in four salts with nearly degenerate d orbitals Fe's Mössbauer splittings were mostly 1.6 to 3 times too large."}, "notes": ["The gradients are for atoms at rest. Vzz is the tensor's principal value of largest size. A coupling is the size of eQVzz/h, for the isotope's tabulated quadrupole moment Q (Stone, IAEA, INDC(NDS)-0833, 2021).", "The gradients are those of the magnetic state, whose order, uneven filling of the orbitals or slight distortion can give a site a gradient or an asymmetry that the structure's symmetry forbids. Where it makes a site's atoms differ, the largest is given. An NQR line leaves out the hyperfine field of that order, which would split it.", "The remaining notes are on the crystal's structure and ground state.", "r²SCAN puts the magnetic metals Cr, Fe and Co too low in energy beside many of their compounds, so one that has been made can seem unstable, most of all where that element is among its competing phases.", "r²SCAN can give a metal moments that are too large, or that the real one lacks, and can choose the wrong order."], "caution": "Some of these results are doubtful; see the notes after them.", "structure": {"cell": {"a": 4.027, "c": 10.695}, "sites": [["La", "2a", 0, 0, 0], ["Fe", "4b", 0, 0.5, 0.2374], ["Ge", "2a", 0, 0, 0.3619], ["P", "2a", 0, 0, 0.6341]], "relaxed_in": "r²SCAN", "starting_structure": "a calculated one, made by putting other elements into a structure from the Materials Project or the Crystallography Open Database and relaxing it with the learned potential PET-OMat"}, "values": {"sites": {"La": {"Vzz_1e21_V_per_m2": -5.04, "asymmetry": 0.15, "Vzz_axis": "along c", "isotope": "139La", "quadrupole_coupling_size_MHz": 25.1, "highest_NQR_line_MHz": 5.37}, "Fe": {"Vzz_1e21_V_per_m2": -0.94, "asymmetry": 0.08}, "Ge": {"Vzz_1e21_V_per_m2": 9.76, "asymmetry": 0.2, "isotope": "73Ge", "quadrupole_coupling_size_MHz": 46.2, "highest_NQR_line_MHz": 7.68}, "P": {"Vzz_1e21_V_per_m2": 5.13, "asymmetry": 0.15}}}, "ground_state": {"method": "r²SCAN", "program": "dft", "energy_above_hull_meV_per_atom": 110, "magnetic_order": "antiferromagnetic"}, "notes_on_the_results": {"notes": ["At Fe, Ge and P, a coarser mesh of k-points may change the gradient by up to a quarter, or by 0.04 × 10²¹ V/m² where it is small.", "The remaining notes are on the crystal's structure and ground state.", "In its magnetic order, a distortion strains the crystal by up to 1.4%, which is averaged out in the structure that is given."]}, "run_times": {"this_property": ["r²SCAN single point with electric field gradients, 2 runs (10 atoms, spin-polarised): 96 s (1,024 k-points) and 3.1 min (2,376 k-points) on 16 vCPUs (AMD EPYC)."]}}